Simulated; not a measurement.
{"formula": "Ac2AsH2Cl", "space_group": "P-3m1", "property": "relaxed structure and formation energy", "method": {"name": "r²SCAN", "program": "dft", "known_error": "On compounds other than oxides and halides in our tests, it missed measured formation enthalpies by 0.06 eV per atom and volumes by 1.6% on average."}, "notes": ["A learned potential took the relaxation's first steps, and DFT finished it. No distortion of lower symmetry was looked for, except any that an order of spins or orbitals brings, so the crystal may be unstable against one.", "The values with spin–orbit coupling rest on a further run, with no atom moved. All the others leave it out.", "The hull is built from a list of measured and predicted phases of these elements, in the same method. Most of those were relaxed by a learned potential and then loosely by DFT, which in a few left the potential's cell as it was.", "The formation energy leaves out zero-point energy, which matters with so much hydrogen.", "The formation energy is relative to fcc Ac, black As (not its usual form), H₂ molecules and Cl₂ molecules.", "Our list of phases has no other structure of this formula, so none was compared.", "Actinium has no stable isotope, so this crystal is radioactive.", "The gap in r²SCAN is typically 20 to 30% too narrow, by our tests."], "structure": {"cell": {"a": 4.327, "c": 8.116}, "sites": [["Ac", "2d", "1/3", "2/3", 0.2371], ["As", "1a", 0, 0, 0], ["H", "2d", "1/3", "2/3", 0.7194], ["Cl", "1b", 0, 0, 0.5]], "relaxed_in": "r²SCAN", "before_relaxation": {"source": "a calculated one from the Alexandria database", "space_group": "P-3m1", "cell": {"a": 4.319, "c": 8.156}, "sites": [["Ac", "2d", "1/3", "2/3", 0.2356], ["As", "1a", 0, 0, 0], ["H", "2d", "1/3", "2/3", 0.7249], ["Cl", "1b", 0, 0, 0.5]]}}, "values": {"formation_energy_eV_per_atom": -1.539, "energy_above_hull_meV_per_atom": 4, "cohesive_energy_eV_per_atom": 4.19, "band_gap_eV": 1.79, "gap_is_direct": true, "least_direct_gap_eV": 1.79, "density_g_per_cm3": 7.15, "volume_Å3_per_atom": 21.93, "magnetic_order": "none", "formation_energy_with_spin_orbit_eV_per_atom": -1.535, "band_gap_with_spin_orbit_eV": 1.74, "least_direct_gap_with_spin_orbit_eV": 1.74, "dimensions_of_bonding": 3, "is_polar": false, "nearest_neighbours_Å": {"Ac–H": 2.52, "H–Cl": 3.07, "Ac–As": 3.15}, "neighbours": {"Ac": "3 H at 2.52 Å, 3 As at 3.15 Å and 3 Cl at 3.29 Å", "As": "6 Ac at 3.15 Å", "H": "3 Ac at 2.52 Å", "Cl": "6 H at 3.07 Å and 6 Ac at 3.29 Å"}, "lowest_mixture_of_other_formulas": [{"formula": "AcH2Cl", "space_group": "Pmmn", "share_of_atoms": 0.667, "formation_energy_eV_per_atom": -1.423, "structure_is_from": "Alexandria"}, {"formula": "AcAs", "space_group": "Fm-3m", "share_of_atoms": 0.333, "formation_energy_eV_per_atom": -1.782, "structure_is_by_analogy": true}], "energy_above_that_mixture_meV_per_atom": 4}, "notes_on_the_results": {"notes": ["Through its 3 As, 3 H and 3 Cl, Ac shares faces with 6 Ac, edges with 6 Ac, and corners with 6 Ac.", "The relaxed crystal is itself among the listed phases, one from Alexandria.", "No moments survive from a start with parallel spins.", "The band gap is direct, at Γ."]}, "run_times": {"relaxation_and_ground_state": ["The learned potential PET-MAD, first guess at the structure, which DFT may not use (6 atoms): 11 s on 4 vCPUs (AMD EPYC).", "r²SCAN single point, 3 runs (6 atoms): from 6 s (75 k-points) to 22 s (81 k-points, spin-polarised) on 4 vCPUs (Intel Xeon), summing to 43 s.", "r²SCAN relaxation (6 atoms, 81 k-points, 9 steps): 51 s on 4 vCPUs (Intel Xeon).", "r²SCAN single point with band energies, 2 runs (6 atoms, 81 k-points): 7 s (bands at 6 k-points) and 15 s (bands at 68 k-points) on 4 vCPUs (Intel Xeon).", "r²SCAN+SOC single point with band energies (6 atoms, 75 k-points, bands at 7 k-points): 37 s on 4 vCPUs (Intel Xeon).", "Together these used 11 vCPU-minutes."]}}